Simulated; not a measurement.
{"formula": "Sr5Ga6O14", "space_group": "P2_1/c", "property": "Bader charges", "method": {"name": "r²SCAN, with Bader's analysis of the density", "program": "our DFT code", "known_error": "In our tests on over 100 crystals, our DFT code's and VASP's mean charges of an element differed by 0.01 e in the median, and by about 0.3 e at most, in perchlorates, where our DFT code's match a calculation with all the electrons."}, "notes": ["Sites are numbered by element in the order of the structure's list, and are given only where an element's atoms differ by 0.05 e or more.", "A Bader charge is not an oxidation state: in a salt it's usually smaller, and in an alloy it also counts how the atoms share the space.", "Our own script averages the atoms' charges, and gives any maximum of the density on a bond between two like atoms of a non-metal or metalloid to those atoms.", "The remaining notes are on the crystal's structure and ground state.", "The measured crystal that matches it was made under high pressure, and may be only metastable at normal pressure.", "The gap in r²SCAN is typically 20 to 30% too narrow, by our tests."], "values": {"mean_charges_e": {"Sr": 1.63, "Ga": 1.88, "O": -1.39}, "charges_of_unlike_sites_e": {"Sr1": 1.64, "Sr2": 1.6, "Sr3": 1.65}, "mean_basin_volumes_Å3": {"Sr": 17.0, "Ga": 9.1, "O": 16.0}}, "structure": {"cell": {"a": 8.155, "b": 8.191, "c": 10.895, "beta": 92.34}, "sites": [["Sr", "2a", 0, 0, 0], ["Sr", "4e", 0.1594, 0.09, 0.469], ["Sr", "4e", 0.4083, 0.7477, 0.0026], ["Ga", "4e", 0.1043, 0.7286, 0.7394], ["Ga", "4e", 0.2688, 0.0862, 0.753], ["Ga", "4e", 0.3867, 0.0597, 0.2122], ["O", "4e", 0.1015, 0.1816, 0.8378], ["O", "4e", 0.1058, 0.7208, 0.9056], ["O", "4e", 0.1631, 0.5774, 0.1618], ["O", "4e", 0.228, 0.5819, 0.6514], ["O", "4e", 0.3369, 0.2381, 0.6387], ["O", "4e", 0.4133, 0.0586, 0.3772], ["O", "4e", 0.4243, 0.0104, 0.8654]], "relaxed_in": "r²SCAN", "starting_structure": "a measured one from the Crystallography Open Database"}, "ground_state": {"method": "r²SCAN", "program": "our DFT code", "energy_above_hull_meV_per_atom": 4, "magnetic_order": "none"}, "run_times": {"this_property": ["Our DFT code, r²SCAN single point with Bader charges (50 atoms, 60 k-points): 73 s on 16 vCPUs (Intel Xeon)."]}}